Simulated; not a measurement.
{"series": "Responses to fields and strains: Fluorite oxides with 6 Tm on cation sites and 3 anion vacancies, in a cell of 32 formula units, stress-free", "what_changes": "the host", "about": "These values are gathered from the members' own records, and the series may have further members that aren't given here. A pair of members is compared in the methods that have both. The methods disagree on it if two put it in opposite orders, each by more than any stated margin, and it's otherwise too close to tell if one is within that margin. Signs are counted likewise. A percentage is null where the mean size is within the margin. Agreement between methods doesn't show that they're right.", "quantities": [{"quantity": "the polar phase's mean static permittivity", "methods_and_checks": ["DFT, for one domain at 0 K, from structures that the learned potential PET-MAD proposed. Each functional has its own relaxations. Against measurements, the static permittivity of stress-free cells in r²SCAN+rVV10 had errors of −31 to +145% (8 values) in HfO2 and its alloys and −11 to +27% (6 values) in ZrO2 and its alloys."], "members": [{"member": "Hf0.5Zr0.5O2", "note": "In every method the polar cell lies 33 to 37% of the way from the pure phase to the tetragonal phase, so its piezoelectric constants can be far from an undistorted one's.", "r²SCAN+rVV10": 24.3, "r²SCAN": 24.8, "PBEsol": 26.0, "LDA": 27.8, "HSE06": 24.1}, {"member": "ZrO2", "note": "In every method the polar cell lies 39 to 42% of the way from the pure phase to the tetragonal phase, so its piezoelectric constants can be far from an undistorted one's.", "r²SCAN+rVV10": 28.4, "r²SCAN": 29.5, "PBEsol": 30.0, "LDA": 29.0, "HSE06": 28.3}], "agreement": {"margin": 0.3, "all methods": {"on_each_member's_sign": {"agree": 2, "disagree": 0}, "on_each_pair's_order": {"agree": 1, "disagree": 0}}, "r²SCAN against r²SCAN+rVV10": {"on_each_member's_sign": {"agree": 2, "disagree": 0}, "on_each_pair's_order": {"agree": 1, "disagree": 0}, "mean_difference": 0.8, "mean_absolute_difference_as_percent_of_the_mean_size": 3.0, "mean_absolute_difference_in_changes_between_members_as_percent_of_their_mean_size": 14.6}, "PBEsol against r²SCAN+rVV10": {"on_each_member's_sign": {"agree": 2, "disagree": 0}, "on_each_pair's_order": {"agree": 1, "disagree": 0}, "mean_difference": 1.65, "mean_absolute_difference_as_percent_of_the_mean_size": 6.3, "mean_absolute_difference_in_changes_between_members_as_percent_of_their_mean_size": 2.4}, "LDA against r²SCAN+rVV10": {"on_each_member's_sign": {"agree": 2, "disagree": 0}, "on_each_pair's_order": {"agree": 1, "disagree": 0}, "mean_difference": 2.05, "mean_absolute_difference_as_percent_of_the_mean_size": 7.8, "mean_absolute_difference_in_changes_between_members_as_percent_of_their_mean_size": 70.7}, "HSE06 against r²SCAN+rVV10": {"on_each_member's_sign": {"agree": 2, "disagree": 0}, "on_each_pair's_order": {"agree": 1, "disagree": 0}, "mean_difference": -0.15, "mean_absolute_difference_as_percent_of_the_mean_size": 0.6, "mean_absolute_difference_in_changes_between_members_as_percent_of_their_mean_size": 2.4}}}, {"quantity": "the polar phase's e33, in C/m²", "methods_and_checks": ["DFT, for one domain at 0 K, from structures that the learned potential PET-MAD proposed. Each functional has its own relaxations. Signs are for an axis along the polarisation, as counted from the fluorite structure. This quantity wasn't checked against measurements in HfO2 or ZrO2."], "members": [{"member": "Hf0.5Zr0.5O2", "note": "In every method the polar cell lies 33 to 37% of the way from the pure phase to the tetragonal phase, so its piezoelectric constants can be far from an undistorted one's.", "r²SCAN": -0.37, "PBEsol": -0.43, "LDA": -0.44, "HSE06": -0.29}, {"member": "ZrO2", "note": "In every method the polar cell lies 39 to 42% of the way from the pure phase to the tetragonal phase, so its piezoelectric constants can be far from an undistorted one's.", "r²SCAN": 0.23, "PBEsol": 0.29, "LDA": -0.26, "HSE06": 0.26}]}, {"quantity": "the polar phase's d33 with its plane clamped, in pm/V", "methods_and_checks": ["DFT, for one domain at 0 K, from structures that the learned potential PET-MAD proposed. Each functional has its own relaxations. Signs are for an axis along the polarisation, as counted from the fluorite structure. This quantity wasn't checked against measurements in HfO2 or ZrO2."], "members": [{"member": "Hf0.5Zr0.5O2", "note": "In every method the polar cell lies 33 to 37% of the way from the pure phase to the tetragonal phase, so its piezoelectric constants can be far from an undistorted one's.", "r²SCAN": -1.0, "PBEsol": -1.22, "LDA": -1.22, "HSE06": -0.78}, {"member": "ZrO2", "note": "In every method the polar cell lies 39 to 42% of the way from the pure phase to the tetragonal phase, so its piezoelectric constants can be far from an undistorted one's.", "r²SCAN": 0.64, "PBEsol": 0.82, "LDA": -0.63, "HSE06": 0.7}]}, {"quantity": "the tetragonal phase's mean static permittivity", "methods_and_checks": ["DFT, for one domain at 0 K, from structures that the learned potential PET-MAD proposed. Each functional has its own relaxations. Against measurements, the static permittivity of stress-free cells in r²SCAN+rVV10 had errors of −31 to +145% (8 values) in HfO2 and its alloys and −11 to +27% (6 values) in ZrO2 and its alloys."], "members": [{"member": "Hf0.5Zr0.5O2", "note": "In r²SCAN+rVV10 it's nearer to the cubic phase than to the tetragonal one. In HSE06 the tetragonal cell has distorted with the cell's own period, and only 74% of the Hf and Zr that could have eight bonds keep them. That can halve its permittivity.", "r²SCAN+rVV10": 32.8, "r²SCAN": 34.8, "PBEsol": 36.4, "LDA": 31.1, "HSE06": 33.9}, {"member": "ZrO2", "note": "In r²SCAN+rVV10 it's nearer to the cubic phase than to the tetragonal one. In r²SCAN, LDA and HSE06 the tetragonal cell has distorted with the cell's own period, and only 49 to 74% of the Hf and Zr that could have eight bonds keep them. That can halve its permittivity.", "r²SCAN+rVV10": 32.2, "r²SCAN": 31.3, "PBEsol": 35.0, "LDA": 30.8, "HSE06": 29.9}], "agreement": {"margin": 0.3, "all methods": {"on_each_member's_sign": {"agree": 2, "disagree": 0}, "on_each_pair's_order": {"agree": 0, "disagree": 0, "too_close_to_tell": 1}}, "r²SCAN against r²SCAN+rVV10": {"on_each_member's_sign": {"agree": 2, "disagree": 0}, "on_each_pair's_order": {"agree": 1, "disagree": 0}, "mean_difference": 0.55, "mean_absolute_difference_as_percent_of_the_mean_size": 4.5, "mean_absolute_difference_in_changes_between_members_as_percent_of_their_mean_size": 483.3}, "PBEsol against r²SCAN+rVV10": {"on_each_member's_sign": {"agree": 2, "disagree": 0}, "on_each_pair's_order": {"agree": 1, "disagree": 0}, "mean_difference": 3.2, "mean_absolute_difference_as_percent_of_the_mean_size": 9.8, "mean_absolute_difference_in_changes_between_members_as_percent_of_their_mean_size": 133.3}, "LDA against r²SCAN+rVV10": {"on_each_member's_sign": {"agree": 2, "disagree": 0}, "on_each_pair's_order": {"agree": 0, "disagree": 0, "too_close_to_tell": 1}, "mean_difference": -1.55, "mean_absolute_difference_as_percent_of_the_mean_size": 4.8, "mean_absolute_difference_in_changes_between_members_as_percent_of_their_mean_size": 50.0}, "HSE06 against r²SCAN+rVV10": {"on_each_member's_sign": {"agree": 2, "disagree": 0}, "on_each_pair's_order": {"agree": 1, "disagree": 0}, "mean_difference": -0.6, "mean_absolute_difference_as_percent_of_the_mean_size": 5.2, "mean_absolute_difference_in_changes_between_members_as_percent_of_their_mean_size": 566.7}}}, {"quantity": "the monoclinic phase's mean static permittivity", "methods_and_checks": ["DFT, for one domain at 0 K, from structures that the learned potential PET-MAD proposed. Each functional has its own relaxations. Against measurements, the static permittivity of stress-free cells in r²SCAN+rVV10 had errors of −31 to +145% (8 values) in HfO2 and its alloys and −11 to +27% (6 values) in ZrO2 and its alloys."], "members": [{"member": "Hf0.5Zr0.5O2", "r²SCAN+rVV10": 17.4, "r²SCAN": 17.7, "PBEsol": 18.2, "LDA": 17.3, "HSE06": 17.1}, {"member": "ZrO2", "note": "In every method the monoclinic cell lies 29 to 36% of the way from the pure phase to the tetragonal phase, so its permittivity can be far from an undistorted one's.", "r²SCAN+rVV10": 20.0, "r²SCAN": 20.1, "PBEsol": 20.5, "LDA": 19.6, "HSE06": 19.5}], "agreement": {"all methods": {"on_each_member's_sign": {"agree": 2, "disagree": 0}, "on_each_pair's_order": {"agree": 1, "disagree": 0}}, "r²SCAN against r²SCAN+rVV10": {"on_each_member's_sign": {"agree": 2, "disagree": 0}, "on_each_pair's_order": {"agree": 1, "disagree": 0}, "mean_absolute_difference_as_percent_of_the_mean_size": 1.1, "mean_absolute_difference_in_changes_between_members_as_percent_of_their_mean_size": 7.7}, "PBEsol against r²SCAN+rVV10": {"on_each_member's_sign": {"agree": 2, "disagree": 0}, "on_each_pair's_order": {"agree": 1, "disagree": 0}, "mean_difference": 0.65, "mean_absolute_difference_as_percent_of_the_mean_size": 3.5, "mean_absolute_difference_in_changes_between_members_as_percent_of_their_mean_size": 11.5}, "LDA against r²SCAN+rVV10": {"on_each_member's_sign": {"agree": 2, "disagree": 0}, "on_each_pair's_order": {"agree": 1, "disagree": 0}, "mean_difference": -0.25, "mean_absolute_difference_as_percent_of_the_mean_size": 1.3, "mean_absolute_difference_in_changes_between_members_as_percent_of_their_mean_size": 11.5}, "HSE06 against r²SCAN+rVV10": {"on_each_member's_sign": {"agree": 2, "disagree": 0}, "on_each_pair's_order": {"agree": 1, "disagree": 0}, "mean_difference": -0.4, "mean_absolute_difference_as_percent_of_the_mean_size": 2.1, "mean_absolute_difference_in_changes_between_members_as_percent_of_their_mean_size": 7.7}}}]}